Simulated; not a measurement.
{"formula": "C4H14B5NO11", "space_group": "P-1", "property": "relaxed structure and formation energy", "method": {"name": "r²SCAN+rVV10", "program": "dft", "known_error": "On molecular and organic crystals with hydrogen in our tests, none with a Hubbard U, it put 14 formation energies 0.1 eV per atom below their measured enthalpies, and made volumes 5% too small, on average. Its competing phases and elements may have used any of our builds. Put on one zero, their energies agreed within 0.13 meV per atom in nine of ten, but about one magnetic run in fifty ended in another state."}, "notes": ["The hull is built from a list of measured and predicted phases of these elements, in the same method. Most of those were relaxed by a learned potential and then loosely by DFT, which in a few left the potential's cell as it was.", "The formation energy leaves out zero-point energy, which matters with so much hydrogen, and in our tests those of compounds rich in N–H bonds lay 0.06 to 0.19 eV per atom below their measured enthalpies.", "The cohesive energy is relative to free atoms, and not to free molecules.", "An organic compound can lie far above the hull and still keep, since its bonds change only over high barriers.", "The groups are judged by their atoms' distances, and leave out bonds to metals.", "A label such as C1 counts that element's sites, in the structure's order.", "The formation energy is relative to graphite, H₂ molecules, α-rhombohedral B, O₂ molecules and N₂ molecules.", "Our list of phases has no other structure of this formula, so none was compared.", "In a crystal of molecules, the gap in r²SCAN+rVV10 was typically 35 to 45% narrower than by G₀W₀ in our tests."], "structure": {"cell": {"a": 8.666, "b": 8.909, "c": 9.193, "alpha": 73.85, "beta": 78.65, "gamma": 64.27}, "sites": [["C", "2i", 0.002, 0.132, 0.2853], ["C", "2i", 0.0684, 0.6812, 0.795], ["C", "2i", 0.1514, 0.27, 0.0075], ["C", "2i", 0.2294, 0.0804, 0.075], ["H", "2i", 0.0163, 0.6113, 0.7514], ["H", "2i", 0.0193, 0.8808, 0.5918], ["H", "2i", 0.0557, 0.9383, 0.7491], ["H", "2i", 0.1108, 0.3482, 0.5212], ["H", "2i", 0.1726, 0.2913, 0.8839], ["H", "2i", 0.2083, 0.6259, 0.7749], ["H", "2i", 0.1747, 0.0123, 0.034], ["H", "2i", 0.2102, 0.3373, 0.0464], ["H", "2i", 0.2387, 0.9249, 0.2951], ["H", "2i", 0.2533, 0.1088, 0.2835], ["H", "2i", 0.2877, 0.1389, 0.6776], ["H", "2i", 0.3685, 0.0258, 0.0506], ["H", "2i", 0.3671, 0.6047, 0.4279], ["H", "2i", 0.4421, 0.6605, 0.929], ["B", "2i", 0.0712, 0.6445, 0.313], ["B", "2i", 0.2779, 0.6494, 0.1006], ["B", "2i", 0.3388, 0.3888, 0.3038], ["B", "2i", 0.4118, 0.734, 0.5418], ["B", "2i", 0.4573, 0.9127, 0.6639], ["O", "2i", 0.0294, 0.6605, 0.9546], ["O", "2i", 0.0841, 0.2721, 0.6142], ["O", "2i", 0.1351, 0.7369, 0.1903], ["O", "2i", 0.1586, 0.4719, 0.3612], ["O", "2i", 0.3175, 0.7215, 0.4461], ["O", "2i", 0.332, 0.7379, 0.971], ["O", "2i", 0.3531, 0.8874, 0.5848], ["O", "2i", 0.3686, 0.4777, 0.1489], ["O", "2i", 0.3829, 0.2108, 0.3049], ["O", "2i", 0.4048, 0.0635, 0.7054], ["O", "2i", 0.4454, 0.4009, 0.4043], ["N", "2i", 0.191, 0.0532, 0.2437]], "relaxed_in": "r²SCAN+rVV10", "before_relaxation": {"source": "a measured one from the Crystallography Open Database", "space_group": "P-1", "cell": {"a": 8.799, "b": 9.011, "c": 9.387, "alpha": 73.96, "beta": 78.1, "gamma": 63.84}, "sites": [["C", "2i", 0.0072, 0.1319, 0.2857], ["C", "2i", 0.0642, 0.685, 0.7963], ["C", "2i", 0.1578, 0.2654, 0.0134], ["C", "2i", 0.2392, 0.0785, 0.0832], ["H", "2i", 0.0187, 0.6209, 0.7599], ["H", "2i", 0.0193, 0.8748, 0.6056], ["H", "2i", 0.0452, 0.9311, 0.7436], ["H", "2i", 0.1016, 0.3426, 0.5395], ["H", "2i", 0.1851, 0.2823, 0.904], ["H", "2i", 0.1895, 0.6354, 0.7747], ["H", "2i", 0.1969, 0.0149, 0.0427], ["H", "2i", 0.2047, 0.3275, 0.0509], ["H", "2i", 0.2378, 0.9422, 0.291], ["H", "2i", 0.2444, 0.1058, 0.2861], ["H", "2i", 0.3033, 0.1219, 0.6822], ["H", "2i", 0.3643, 0.035, 0.0598], ["H", "2i", 0.366, 0.6244, 0.432], ["H", "2i", 0.4242, 0.6708, 0.9419], ["B", "2i", 0.0736, 0.6401, 0.3137], ["B", "2i", 0.2812, 0.6455, 0.107], ["B", "2i", 0.3416, 0.3885, 0.3055], ["B", "2i", 0.4148, 0.7327, 0.543], ["B", "2i", 0.456, 0.9104, 0.6633], ["O", "2i", 0.0221, 0.669, 0.9519], ["O", "2i", 0.0825, 0.2772, 0.6171], ["O", "2i", 0.1371, 0.7317, 0.1944], ["O", "2i", 0.1622, 0.4699, 0.3618], ["O", "2i", 0.3229, 0.7229, 0.4476], ["O", "2i", 0.332, 0.735, 0.9806], ["O", "2i", 0.3547, 0.8851, 0.5857], ["O", "2i", 0.3725, 0.4763, 0.1541], ["O", "2i", 0.3865, 0.212, 0.3052], ["O", "2i", 0.403, 0.0597, 0.7045], ["O", "2i", 0.4447, 0.4008, 0.4047], ["N", "2i", 0.1951, 0.0557, 0.248]]}}, "values": {"formation_energy_eV_per_atom": -1.278, "energy_above_hull_meV_per_atom": 78, "cohesive_energy_eV_per_atom": 5.03, "band_gap_eV": 5.73, "gap_is_direct": true, "least_direct_gap_eV": 5.73, "density_g_per_cm3": 1.66, "volume_Å3_per_atom": 8.74, "magnetic_order": "none", "covalent_groups_of_non_metals_per_formula_unit": {"C4H10NO": 1, "H4B5O10": 1}, "dimensions_of_bonding": 0, "is_polar": false, "nearest_neighbours_Å": {"H–O": 0.98, "H–N": 1.03, "C–H": 1.09, "B–O": 1.36, "C–O": 1.42}, "neighbours": {"C1 and C4": "2 H at 1.09 Å (109 to 110° apart), 1 N at 1.49 Å and 1 C at 1.51 to 1.52 Å (N–C–C 108 to 109°)", "C2 and C3": "2 H at 1.09 to 1.10 Å (109° apart), 1 O at 1.42 Å and 1 C at 1.51 to 1.52 Å (O–C–C 111 to 112°)", "H1, H2, H3, H5, H6, H7, H8 and H12": "1 C at 1.09 to 1.10 Å", "H4, H13 and H14": "1 O at 0.98 to 0.99 Å, facing 1 O at 1.67 to 1.73 Å (O–H···O 177 to 178°)", "H9 and H10": "1 N at 1.03 to 1.04 Å, facing 1 O at 1.79 to 1.89 Å (N–H···O 161 to 166°)", "H11": "1 O at 0.98 Å, facing 1 O at 1.75 Å (O–H···O 176°)", "B1, B2, B4 and B5": "3 O at 1.36 to 1.39 Å", "B3": "4 O (2 at 1.46, 1 at 1.47 and 1 at 1.48 Å)", "O1": "2 C at 1.42 Å (111° apart)", "O2, O5, O6 and O10": "1 H at 0.98 to 0.99 Å and 1 B at 1.36 to 1.37 Å", "O3, O4, O7, O8, O9 and O11": "2 B at 1.36 to 1.48 Å (119 to 122° apart)", "N": "2 H at 1.03 and 1.04 Å (107° apart) and 2 C at 1.49 Å (C–N–C 111°)"}, "lowest_mixture_of_other_formulas": [{"formula": "H3BO3", "space_group": "P3_2", "share_of_atoms": 0.4, "formation_energy_eV_per_atom": -1.633, "structure_is_from": "the Materials Project"}, {"formula": "NH4B3O5", "space_group": "C2/c", "share_of_atoms": 0.371, "formation_energy_eV_per_atom": -1.793, "structure_is_from": "the Materials Project"}, {"formula": "CH4", "space_group": "I-43m", "share_of_atoms": 0.143, "formation_energy_eV_per_atom": -0.258, "structure_is_from": "the Materials Project"}, {"formula": "C", "share_of_atoms": 0.086}], "energy_above_that_mixture_meV_per_atom": 78}, "measured": ["Measured at 120 K: a = 8.799 Å, b = 9.011 Å, c = 9.387 Å, α = 73.96°, β = 78.10° and γ = 63.84° (Beckett et al., Dalton Transactions, 2010; COD 7025332). The relaxed volume is 4.2% smaller. In the measured cell, the relaxed fractional coordinates put every atom but H within 0.12 Å of its measured place, and every H within 0.24 Å. A measured place of H is often rough, above all where it was found with X-rays, which hardly see H and put it too near the atom that it is bonded to.", "Measured: volume 9.13 Å³/atom (120 K, diffraction)."], "notes_on_the_results": {"notes": ["DFT reaches this structure both by itself and after a learned potential has taken the relaxation's first steps. No distortion of lower symmetry was looked for, except any that an order of spins or orbitals brings, so the crystal may be unstable against one.", "Through their 3 O, B1, B2, B4 and B5 each share corners with 2 B (B–O–B 119 to 122°). Through its 4 O, B3 shares corners with 4 B (B–O–B 120 to 122°). That count leaves out C and N.", "The strongest bonds, judged by their lengths, form separate H₄B₅O₁₀ and C₄H₁₀ON groups, and the shortest contact between those is H–O at 1.67 Å. That joins two of one kind of part, and not parts of different kinds. Between atoms other than H it is O–O at 2.66 Å.", "The relaxed crystal is itself among the listed phases, and the Materials Project or the COD lists a sample in its space group.", "No moments survive from a start with parallel spins.", "The band gap is direct, at Γ. The valence bands are as high at the zone-boundary point k = (0.5, 0, 0), to within 0.01 eV. Here k is in the reciprocal axes of the conventional cell."]}, "run_times": {"relaxation_and_ground_state": ["The learned potential PET-MAD, first guess at the structure, which DFT may not use (70 atoms): 76 s on 4 vCPUs (AMD EPYC).", "r²SCAN+rVV10 single point, 2 runs (70 atoms, 18 k-points, spin-polarised): 17 to 21 s each on 16 vCPUs (AMD EPYC).", "r²SCAN+rVV10 relaxation, 4 runs (70 atoms): from 13 s (12 k-points, 4 steps) to 35 s (18 k-points, 12 steps) on 16 vCPUs (AMD EPYC), summing to 1.7 min.", "r²SCAN+rVV10 single point with band energies, 2 runs (70 atoms, 3×3×3 k-mesh): 18 s (bands at 30 k-points) and 50 s (bands at 96 k-points) on 16 vCPUs.", "Together these used 61 vCPU-minutes."]}}